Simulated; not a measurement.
{"formula": "Ba2ScO4", "space_group": "I4/mmm", "property": "magnetic moments under pressure", "method": {"name": "r²SCAN, from cells of slightly less and more volume with the shape and atoms relaxed, at 0 K", "program": "dft", "known_error": "In our tests of r²SCAN on three strongly magnetic metals, the net moment's fall with pressure was within 12% of the measured one in two of them, but three times too small in YFe₂, and in 29 crystals whose d ln m/d ln V was 1 or more, another meta-GGA found no magnetic order in half, and typically differed by a factor of two in the rest."}, "notes": ["The remaining notes are on the crystal's structure and ground state.", "Without a U, r²SCAN can turn an insulating oxide or halide with moments into a metal.", "r²SCAN can give a metal moments that are too large, or that the real one lacks, and can choose the wrong order."], "structure": {"cell": {"a": 4.175, "c": 13.335}, "sites": [["Ba", "4e", 0, 0, 0.3579], ["Sc", "2a", 0, 0, 0], ["O", "4c", 0, 0.5, 0], ["O", "4e", 0, 0, 0.1591]], "relaxed_in": "r²SCAN", "starting_structure": "a calculated one from the Open Quantum Materials Database"}, "values": {"log_moment_slope_with_log_volume": 0.31, "hydrostatic_bulk_modulus_GPa": 96.3}, "ground_state": {"method": "r²SCAN", "program": "dft", "energy_above_hull_meV_per_atom": 57, "magnetic_order": "ferromagnetic"}, "notes_on_the_results": {"notes": ["With 2% less and more volume (steps of 0.02 in ln V), and the shape and atoms relaxed, in the same magnetic order, the pressure changes by +2.00 and −1.85 GPa, which is a bulk modulus of 96.3 GPa. Each 1% of volume changes a by 0.33% and c by 0.34%.", "The integral of the spin density's size, which is 0.17 μB per atom, changes by −0.62% when squeezed and by +0.61% when stretched, so d ln m/d ln V is 0.31. The net moment doesn't change."]}, "run_times": {"this_property": ["r²SCAN relaxation in a fixed cell, 5 runs (7 atoms, 800 k-points, spin-polarised): from 10 s (2 steps) to 17 s (4 steps) on 16 vCPUs (AMD EPYC), summing to 69 s."]}}